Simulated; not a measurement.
{"formula": "Hf2ZrPd4P4", "space_group": "Pm", "property": "plasma frequency and Fermi velocity", "method": {"name": "r²SCAN", "program": "The DFT code and BoltzTraP2 26.3.1", "known_error": "In our tests on 28 metals, its plasma frequencies missed the measured ones by 13% in the median and were mostly too high, most of all in the magnets Fe and FeSn, at 1.7 and 2.6 times the measured."}, "notes": ["BoltzTraP2 interpolated the bands from 819 irreducible k-points. The sums over the Fermi surface are at 300 K, without spin–orbit coupling. The plasma frequency is Drude's, unscreened. All electrons are taken to have one mean free path λ, which isn't calculated. Correlations that make electrons heavier are left out."], "caution": "Some of these results are doubtful; see the notes after them.", "values": {"plasma_frequency_eV": 1.13, "rms_fermi_velocity_1e5_m_per_s": 2.86, "resistivity_times_mean_free_path_1e-16_ohm_m2": 120, "lowest_plasma_frequency_eV": 0.91, "highest_plasma_frequency_eV": 1.33, "resistivity_times_mean_free_path_along_best_axis_1e-16_ohm_m2": 98.5, "resistivity_times_mean_free_path_along_worst_axis_1e-16_ohm_m2": 204}, "structure": {"cell": {"a": 6.494, "b": 3.787, "c": 7.46, "beta": 90.57}, "sites": [["Hf", "1a", 0, 0, 0], ["Hf", "1b", 0.4306, 0.5, 0.4841], ["Zr", "1a", 0.5025, 0, 0.8542], ["Pd", "1a", 0.1117, 0, 0.6059], ["Pd", "1a", 0.6121, 0, 0.2342], ["Pd", "1b", 0.3221, 0.5, 0.1126], ["Pd", "1b", 0.8197, 0.5, 0.7255], ["P", "1a", 0.2008, 0, 0.2967], ["P", "1a", 0.709, 0, 0.5457], ["P", "1b", 0.2115, 0.5, 0.7973], ["P", "1b", 0.7256, 0.5, 0.0451]], "relaxed_in": "r²SCAN", "starting_structure": "a calculated one from the Open Quantum Materials Database"}, "ground_state": {"method": "r²SCAN", "program": "dft", "energy_above_hull_meV_per_atom": 12, "magnetic_order": "none"}, "notes_on_the_results": {"notes": ["The plasma frequency is 1.33 eV at 22° from [101], 1.11 along b and 0.91 at 14° from [10−1], with a root mean square of 1.13. On their own k-mesh, these sums have 0.10 states per eV and atom at the Fermi level.", "The resistivity times λ is 98.5 × 10⁻¹⁶ Ω m² along b, 101 at 24° from [101] and 204 at 16° from [10−1], with a harmonic mean of 120.", "In this method it has few carriers, whose number rests on a slight overlap of the bands, so these figures are only rough."]}, "run_times": {"this_property": ["r²SCAN single point with band energies, 5 runs (11 atoms, 240 k-points): from 18 s (bands at 110 k-points) to 72 s (bands at 320 k-points) on 16 vCPUs, summing to 3.0 min.", "BoltzTraP2, band interpolation and Boltzmann transport, 3 runs (11 atoms, 4 bands): from 3 s (110 irreducible k-points) to 4 s (819 irreducible k-points) on 4 vCPUs (AMD EPYC), summing to 10 s.", "Together these used 48 vCPU-minutes."]}}